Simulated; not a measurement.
{"formula": "Ti4In3Al", "space_group": "P4/mmm", "property": "surface energy and work function", "of": {"face": "(1 0 4)", "termination": "Ti4In3Al, with Ti4In3Al at 2.41 Å beneath it as cut"}, "method": {"name": "r²SCAN on a slab", "program": "dft"}, "notes": ["The slab is bare and stoichiometric. A learned potential (PET-OMat) chose its cut and starting positions, from which r²SCAN relaxed it.", "The remaining notes are on the crystal's structure and ground state.", "r²SCAN can give a metal moments that are too large, or that the real one lacks, and can choose the wrong order."], "caution": "Some of these results are doubtful; see the notes after them.", "values": {"surface_energy_J_per_m2": null, "work_function_eV": null}, "structure": {"cell": {"a": 2.936, "c": 17.036}, "sites": [["Ti", "2g", 0, 0, 0.1289], ["Ti", "2g", 0, 0, 0.3885], ["In", "1c", 0.5, 0.5, 0], ["In", "2h", 0.5, 0.5, 0.2584], ["Al", "1d", 0.5, 0.5, 0.5]], "relaxed_in": "r²SCAN", "starting_structure": "a calculated one from the Alexandria database", "slab": {"atoms": 48, "thickness_A": 14.5, "surface_cell": {"a": 2.95, "b": 20.66, "gamma": 90.0}}}, "ground_state": {"method": "r²SCAN", "program": "dft", "energy_above_hull_meV_per_atom": 5, "magnetic_order": "antiferromagnetic"}, "notes_on_the_results": {"notes": ["The slab, or the cell that it's set against, may not have kept the crystal's state of spins and orbitals. So its figures are unreliable, and none is given as a value.", "The cut breaks 19.7 Ti–In (3.02 to 3.04 Å), 6.6 Ti–Al (2.81 Å), 6.6 Ti–Ti (2.92 Å), 4.9 In–In (2.92 Å) and 1.6 Al–Al (2.92 Å) bonds per nm², for the two new faces together.", "The remaining notes are on the crystal's structure and ground state.", "In its magnetic order, a distortion strains the crystal by up to 0.4%, which is averaged out in the structure that is given."], "on_the_method": {"known_error": "None applies, since it gives no value."}}, "run_times": {"this_property": ["The learned potential PET-OMat, first guess at the structure, which DFT may not use (16 atoms): 10 s on 4 vCPUs (Intel Xeon).", "The learned potential PET-OMat, screening and relaxations of candidate slabs, 4 runs: from 35 s (at most 96 atoms, 1 face) to 2.3 min (at most 96 atoms, 12 faces) on 16 vCPUs (AMD EPYC), summing to 4.8 min.", "r²SCAN relaxation in a fixed cell, 6 runs (spin-polarised, cell with vacuum): from 55 s (16 atoms, 91 k-points, 5 steps) to 14 min (32 atoms, 39 k-points, 6 steps) on 16 vCPUs, summing to 43 min.", "r²SCAN single point, 9 runs (spin-polarised): from 36 s (16 atoms, 760 k-points) to 4.5 min (48 atoms, 57 k-points, cell with vacuum) on 16 vCPUs, summing to 21 min.", "Together these used 19 vCPU-hours.", "These runs were for 6 cuts of its faces together."]}}